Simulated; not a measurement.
{"material": "amorphous Sn₃₆In₂₈Zn₁₈Zr₁₈ oxide", "nominal_atomic_percent": {"In": 10.45, "O": 62.69, "Sn": 13.43, "Zn": 6.72, "Zr": 6.72}, "how_its_cells_were_made": "The learned potential PET-MAD-S 1.6 cooled 6 melts of about 99 atoms (starting temperature 3300 to 4000 K) at 73 to 270 K/ps, with its pressure corrected to DFT's, to 45% of their starting temperature, and then to 300 K in a few ps. VASP, in r²SCAN+rVV10 without spin, then relaxed each glass's atoms and volume at 0 K. Springs kept the hot anions from pairing. So fast a quench leaves more disorder than a real glass has, and the composition may really crystallise or unmix.", "cells": 6, "density": {"method": "The volume that VASP's r²SCAN+rVV10 gave after the learned potential's quench.", "known_error": "It was 4% from the measured density (root mean square) in 45 oxide glasses and dense films.", "g_per_cm3": 6.32}, "thermal_conductivity": {"method": "Calculated by the harmonic theory of Allen and Feldman, in r²SCAN+rVV10 without spin, by our plane-wave PAW DFT code. That relaxed each cell's atoms again at its volume, to 0.003 eV/Å, and found its force constants by perturbation theory, at 500 eV and Γ. They were interpolated to 4×4×4 wavevectors, with the long-ranged forces of the Born charges. A mode's diffusivity sums its couplings to the others by the heat flux, and we gave that sum's delta function a Gaussian's standard deviation of 1 to 1.1 meV, which is four spacings of the lower half of the modes. The modes have Bose–Einstein statistics, and the structure is frozen at every temperature. Anharmonicity, the long free paths of sound waves, any electrons' heat and a film's interfaces are left out.", "known_error": "It usually reads low, and it failed its check on films. For about 55 bulk oxide glasses at room temperature, it gave a median 0.8 of the measured value, and 0.65 to 1.1 for eight in ten. About a quarter of those were measured as diffusivities, which we multiplied by our own heat capacities. For 19 oxide and nitride films the median was 0.8 too, but that range was 0.5 to 1.6, and it predicted the changes between one laboratory's films no better than assuming none. In–Zn and In–Ga–Zn oxides read 0.45 to 0.75, and no oxide of Hf or Zr could be checked. Other temperatures are nearly unchecked, and the cold values can be much lower still, as Si₃N₄'s was at 100 K.", "numerical_tests": "In tests on three to fourteen oxide cells each, other k-points, a higher cutoff or HSE06 moved the value at 300 K by under 2%. Twice the atoms moved Al₂O₃'s by 2%, and SiO₂'s by −1 ± 8%. VASP's force constants, with our own sum, agreed within 3% in two cells.", "at_300_k_w_per_m_k": 0.853, "its_standard_error_over_the_cells": 0.02, "by_cell_at_300_k_w_per_m_k": {"1": 0.78, "2": 0.834, "3": 0.837, "4": 0.894, "5": 0.832, "6": 0.939}, "thermal_diffusivity_at_300_k_mm2_per_s": 0.339, "by_temperature_w_per_m_k": {"100 K": 0.455, "150 K": 0.612, "200 K": 0.723, "250 K": 0.799, "300 K": 0.853, "400 K": 0.918, "500 K": 0.953, "600 K": 0.974}}, "minimum_thermal_conductivity": {"method": "Cahill and Pohl's formula, for comparison, with the speeds of sound from Voigt's averages of VASP's r²SCAN+rVV10 elastic constants. For those a learned potential proposed how the ions follow a strain.", "known_error": "For about 75 oxides and nitrides, the value at 300 K was a median 1.0 times the measured one, and 0.7 to 1.6 for eight in ten. Such cells' Young's moduli average about a fifth under the measured ones, so the speeds are probably a tenth low.", "longitudinal_and_transverse_speeds_km_per_s": [5.36, 2.75], "at_300_k_w_per_m_k": 0.98, "at_high_temperature_w_per_m_k": 1.1}, "thermodynamics": {"method": "Our harmonic sums over the same r²SCAN+rVV10 modes of our DFT code, at constant volume.", "known_error": "They weren't checked against measurements. They leave out anharmonicity, expansion, the glass transition and the configurational entropy.", "heat_capacity_j_per_g_k": {"100 K": 0.172, "150 K": 0.255, "200 K": 0.318, "250 K": 0.365, "300 K": 0.398, "400 K": 0.441, "500 K": 0.464, "600 K": 0.478}, "vibrational_entropy_at_300_k_j_per_k_and_mole_of_atoms": 20.8, "zero_point_energy_mev_per_atom": 64.5}, "vibrations": {"method": "Our sums over the same harmonic r²SCAN+rVV10 modes and Allen–Feldman diffusivities of our DFT code, with the cells pooled. A participation ratio is 1 where all atoms share a mode's energy equally.", "known_error": "They weren't checked against measurements. In four cells of various glasses, VASP's wavenumbers agreed within about 5 cm⁻¹ (root mean square). So small a cell describes the lowest band poorly, and overstates a localised mode's participation ratio.", "columns": ["per cent of the modes", "their mean diffusivity in mm²/s", "per cent of the conductivity at 300 K", "their mean participation ratio at Γ", "per cent of the infrared intensity at Γ, by the Born charges of every cell"], "by_wavenumber_per_cm": {"0 to 50": [1.4, 0.989, 5.2, 0.14, 0.1], "50 to 100": [8.1, 0.502, 15.4, 0.26, 0.9], "100 to 150": [11.2, 0.43, 17.8, 0.31, 2.0], "150 to 200": [9.7, 0.404, 14.1, 0.36, 4.2], "200 to 250": [9.2, 0.327, 10.4, 0.39, 6.1], "250 to 300": [8.2, 0.254, 6.9, 0.39, 8.9], "300 to 350": [6.8, 0.229, 4.9, 0.35, 12.0], "350 to 400": [6.5, 0.248, 4.7, 0.29, 13.5], "400 to 450": [6.6, 0.268, 4.9, 0.28, 13.8], "450 to 500": [6.5, 0.275, 4.5, 0.28, 11.4], "500 to 550": [6.2, 0.281, 4.0, 0.28, 8.4], "550 to 600": [5.5, 0.256, 2.9, 0.25, 5.9], "600 to 650": [5.0, 0.229, 2.2, 0.22, 5.6], "650 to 700": [4.2, 0.2, 1.4, 0.16, 3.5], "700 to 750": [2.9, 0.128, 0.6, 0.1, 1.9], "750 to 800": [1.6, 0.055, 0.1, 0.05, 1.1], "800 to 850": [0.3, 0.023, 0.0, 0.02, 0.4], "850 to 900": [0.1, 0.047, 0.0, 0.02, 0.3]}}, "dielectric_response": {"method": "Perturbation theory in r²SCAN+rVV10 by our DFT code, on a shifted 2×2×2 mesh, with the ions' part from the harmonic modes at Γ. One soft mode can dominate that part in a cell, so these are medians over every cell.", "known_error": "These weren't themselves checked against measurements. In 356 oxide cells both constants were a median 2% above those of a method in VASP, whose static constant erred by about 25% against measured oxides. That one was 1.6 to 1.8 times too high for five of nine films with much La or Zr, and only 0.4 to 0.6 of the four highest measured constants, those of Nb₂O₅, SrTa₂O₆, LaLuO₃ and a bismuth borate.", "electronic_dielectric_constant": 4.38, "static_dielectric_constant": 16.4, "mean_born_charges_e": {"In": 3.35, "O": -2.2, "Sn": 4.07, "Zn": 2.23, "Zr": 5.01}}, "notes_on_the_results": {"remarks": ["2 of the 6 melts showed Bragg peaks at first, and ended amorphous only when cooled again, faster."]}, "run_times": ["r²SCAN+rVV10 relaxation, perturbation theory with a field and Allen–Feldman sums in our DFT code, 6 runs (97 to 102 atoms): 404 to 701 s each on 16 vCPUs (AMD EPYC)."]}